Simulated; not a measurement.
{"formula": "Ca5Y", "space_group": "P2/m", "property": "electric field gradients and quadrupole couplings", "method": {"name": "r²SCAN", "program": "dft", "known_error": "In our tests on 74 crystals, none a known magnet or with a U, 83 quadrupole couplings lay typically 10% from the measured ones, but small ones can be far off, and in four salts with nearly degenerate d orbitals Fe's Mössbauer splittings were mostly 1.6 to 3 times too large."}, "notes": ["The gradients are for atoms at rest. Vzz is the tensor's principal value of largest size. A coupling is the size of eQVzz/h, for the isotope's tabulated quadrupole moment Q (Stone, IAEA, INDC(NDS)-0833, 2021). A site's number counts its element's sites in the structure's order.", "The gradients are those of the magnetic state, whose order, uneven filling of the orbitals or slight distortion can give a site a gradient or an asymmetry that the structure's symmetry forbids. Where it makes a site's atoms differ, the largest is given. An NQR line leaves out the hyperfine field of that order, which would split it."], "caution": "Some of these results are doubtful; see the notes after them.", "values": {"sites": {"Ca1": {"Vzz_1e21_V_per_m2": 0.86, "asymmetry": 0.4, "Vzz_axis": "at 36° to its shortest bond (to Ca)", "isotope": "43Ca", "quadrupole_coupling_size_MHz": 0.848, "highest_NQR_line_MHz": 0.179}, "Ca2": {"Vzz_1e21_V_per_m2": 1.08, "asymmetry": 0.92, "Vzz_axis": "at 38° to its shortest bond (to Ca)", "isotope": "43Ca", "quadrupole_coupling_size_MHz": 1.07, "highest_NQR_line_MHz": 0.208}, "Ca3": {"Vzz_1e21_V_per_m2": 0.88, "asymmetry": 0.41, "Vzz_axis": "at 83° to its shortest bond (to Y)", "isotope": "43Ca", "quadrupole_coupling_size_MHz": 0.873, "highest_NQR_line_MHz": 0.184}, "Ca4": {"Vzz_1e21_V_per_m2": -0.62, "asymmetry": 0.84, "Vzz_axis": "at 80° to its shortest bond (to Ca)", "isotope": "43Ca", "quadrupole_coupling_size_MHz": 0.611, "highest_NQR_line_MHz": 0.121}, "Ca5": {"Vzz_1e21_V_per_m2": -0.68, "asymmetry": 0.45, "Vzz_axis": "towards a neighbouring Y", "isotope": "43Ca", "quadrupole_coupling_size_MHz": 0.675, "highest_NQR_line_MHz": 0.142}, "Ca6": {"Vzz_1e21_V_per_m2": -0.42, "asymmetry": 0.77, "Vzz_axis": "along a", "isotope": "43Ca", "quadrupole_coupling_size_MHz": 0.416, "highest_NQR_line_MHz": 0.084}, "Y": {"Vzz_1e21_V_per_m2": -2.48, "asymmetry": 0.76}}}, "structure": {"cell": {"a": 9.774, "b": 3.888, "c": 13.365, "beta": 103.3}, "sites": [["Ca", "1a", 0, 0, 0], ["Ca", "1c", 0, 0, 0.5], ["Ca", "2m", 0.3219, 0, 0.3843], ["Ca", "2m", 0.327, 0, 0.8825], ["Ca", "2n", 0.3291, 0.5, 0.1392], ["Ca", "2n", 0.3308, 0.5, 0.6385], ["Y", "2n", 0.0014, 0.5, 0.2504]], "relaxed_in": "r²SCAN", "starting_structure": "a calculated one from the Alexandria database"}, "ground_state": {"method": "r²SCAN", "program": "dft", "energy_above_hull_meV_per_atom": 66, "magnetic_order": "antiferromagnetic"}, "notes_on_the_results": {"notes": ["At Y, a coarser mesh of k-points may change the gradient by up to a quarter, or by 0.04 × 10²¹ V/m² where it is small.", "Where the asymmetry is near 1, Vzz's sign and axis say little.", "The remaining notes are on the crystal's structure and ground state.", "The crystal's relaxation began in space group Cmmm with 6 atoms in the primitive cell, and didn't keep that symmetry.", "Another structure of this formula, one from Alexandria in space group P4/mmm, lies 12 meV per atom below the crystal.", "DFT often gives a metal weak moments that the real one lacks, so this one's may not be real.", "Against the structure on which the magnetic orders were first compared, the lowest one's relaxation strains the crystal by up to 6.1% and shifts atoms by up to 0.76 Å."]}, "run_times": {"this_property": ["r²SCAN single point with electric field gradients, with its SCF unconverged, 2 runs (24 atoms, 200 k-points, spin-polarised): 12 to 24 min each on 16 vCPUs (Intel Xeon).", "r²SCAN single point with electric field gradients (24 atoms, 200 k-points, spin-polarised): 29 min on 32 vCPUs (Intel Xeon).", "r²SCAN single point with electric field gradients (24 atoms, 100 k-points, spin-polarised): 40 min on 16 vCPUs (Intel Xeon).", "Together these used 36 vCPU-hours."]}}